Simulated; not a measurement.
{"formula": "C6H18MnN4Se3Sn", "space_group": "P-1", "property": "Bader charges", "method": {"name": "r²SCAN+rVV10, with Bader's analysis of the density", "program": "our DFT code", "known_error": "In our tests on over 100 crystals, our DFT code's and VASP's mean charges of an element differed by 0.01 e in the median, and by about 0.3 e at most, in perchlorates, where our DFT code's match a calculation with all the electrons."}, "notes": ["Sites are numbered by element in the order of the structure's list, and are given only where an element's atoms differ by 0.05 e or more.", "A Bader charge is not an oxidation state: in a salt it's usually smaller, and in an alloy it also counts how the atoms share the space.", "Our own script averages the atoms' charges, and gives any maximum of the density on a bond between two like atoms of a non-metal or metalloid to those atoms.", "The values leave out spin–orbit coupling.", "The remaining notes are on the crystal's structure and ground state.", "Without a U, the gap in r²SCAN+rVV10 of a compound with moments on an open d shell can be several times too narrow.", "r²SCAN+rVV10 can choose the wrong magnetic order, or give one to a crystal that really has none."], "structure": {"cell": {"a": 7.692, "b": 8.119, "c": 12.379, "alpha": 96.93, "beta": 105.54, "gamma": 107.49}, "sites": [["N", "2i", 0.0369, 0.1814, 0.2324], ["N", "2i", 0.2268, 0.8294, 0.643], ["N", "2i", 0.3333, 0.642, 0.8125], ["N", "2i", 0.3437, 0.1568, 0.795], ["H", "2i", 0.0206, 0.2481, 0.5054], ["H", "2i", 0.0249, 0.9518, 0.5899], ["H", "2i", 0.0665, 0.0666, 0.2277], ["H", "2i", 0.108, 0.2539, 0.1854], ["H", "2i", 0.1116, 0.4125, 0.3546], ["H", "2i", 0.1196, 0.554, 0.5923], ["H", "2i", 0.2107, 0.5339, 0.7957], ["H", "2i", 0.2531, 0.2815, 0.3984], ["H", "2i", 0.2302, 0.1989, 0.7941], ["H", "2i", 0.2557, 0.1908, 0.6264], ["H", "2i", 0.3013, 0.6569, 0.5349], ["H", "2i", 0.3519, 0.9724, 0.5333], ["H", "2i", 0.418, 0.5064, 0.6876], ["H", "2i", 0.4316, 0.6296, 0.8818], ["H", "2i", 0.4606, 0.2462, 0.8577], ["H", "2i", 0.4572, 0.2632, 0.2644], ["H", "2i", 0.5075, 0.2575, 0.6877], ["H", "2i", 0.5133, 0.9691, 0.6645], ["Mn", "2i", 0.2844, 0.896, 0.8439], ["Sn", "2i", 0.0999, 0.7088, 0.0974], ["C", "2i", 0.0283, 0.8177, 0.5859], ["C", "2i", 0.1068, 0.2762, 0.3532], ["C", "2i", 0.2569, 0.6619, 0.6122], ["C", "2i", 0.3712, 0.1567, 0.6809], ["C", "2i", 0.3723, 0.9789, 0.6254], ["C", "2i", 0.4013, 0.6335, 0.7121], ["Se", "2i", 0.0814, 0.7542, 0.2939], ["Se", "2i", 0.2349, 0.4567, 0.0574], ["Se", "2i", 0.2905, 0.9867, 0.0537]], "relaxed_in": "r²SCAN+rVV10", "starting_structure": "a measured one from the Crystallography Open Database"}, "values": {"mean_charges_e": {"N": -1.17, "H": 0.15, "Mn": 1.35, "Sn": 1.26, "C": 0.33, "Se": -0.87}, "charges_of_unlike_sites_e": {"N1": -1.18, "N2": -1.12, "N3": -1.18, "N4": -1.18, "H1": 0.02, "H2": 0.03, "H3": 0.4, "H4": 0.41, "H5": 0.04, "H6": 0.02, "H7": 0.41, "H8": 0.0, "H9": 0.41, "H10": 0.01, "H11": 0.02, "H12": 0.02, "H13": 0.01, "H14": 0.4, "H15": 0.39, "H16": 0.03, "H17": 0.04, "H18": 0.04, "Se1": -0.89, "Se2": -0.82, "Se3": -0.91}, "mean_basin_volumes_Å3": {"N": 12.2, "H": 5.6, "Mn": 12.1, "Sn": 20.7, "C": 7.6, "Se": 37.2}}, "ground_state": {"method": "r²SCAN+rVV10", "program": "our DFT code", "energy_above_hull_meV_per_atom": 74, "magnetic_order": "antiferromagnetic"}, "notes_on_the_results": {"notes": ["The basins leave out 2% of the cell, where the density is under 0.001 electrons per bohr³."]}, "run_times": {"this_property": ["Our DFT code, r²SCAN+rVV10 single point with Bader charges (66 atoms, 75 k-points, spin-polarised): 4.7 min on 16 vCPUs (AMD EPYC)."]}}